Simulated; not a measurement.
{"formula": "C4H8AsOPS2", "space_group": "P-1", "property": "refractive index and optical absorption", "method": {"name": "r²SCAN+rVV10 by independent particles, moved to HSE06's gap, without excitons, local fields, phonons or spin–orbit coupling", "program": "dft", "known_error": "In our tests on three crystals of molecules or rare-gas atoms the refractive index was 6 to 9% too high, partly because their relaxed cells are denser than the measured ones."}, "notes": ["Local fields, which are strong in a molecule or a molecular ion, would lower the index most along its bonds, and can halve the birefringence, though they hardly changed a carbonate's.", "The onsets rest on HSE06's gap, which is too narrow in such crystals, and leave out excitons, which lower a real edge and so take back much of that error, or reverse it. In our two tests, that gap lay 0.3 and 0.4 eV above the measured edge of absorption.", "Coordinates of k are in the reciprocal axes of the conventional cell.", "The remaining notes are on the crystal's structure and ground state.", "In a crystal of molecules, the gap in r²SCAN+rVV10 was typically 35 to 45% narrower than by G₀W₀ in our tests."], "structure": {"cell": {"a": 6.475, "b": 6.742, "c": 10.326, "alpha": 72.2, "beta": 78.77, "gamma": 63.04}, "sites": [["C", "2i", 0.024, 0.3492, 0.3647], ["C", "2i", 0.1772, 0.2112, 0.8421], ["C", "2i", 0.1843, 0.6707, 0.5453], ["C", "2i", 0.4255, 0.1296, 0.7814], ["H", "2i", 0.0907, 0.4477, 0.3977], ["H", "2i", 0.0755, 0.1581, 0.798], ["H", "2i", 0.1316, 0.7822, 0.4443], ["H", "2i", 0.1662, 0.1787, 0.3685], ["H", "2i", 0.1726, 0.1404, 0.9526], ["H", "2i", 0.317, 0.5047, 0.5311], ["H", "2i", 0.4342, 0.168, 0.6703], ["H", "2i", 0.5203, 0.9443, 0.8213], ["As", "2i", 0.3324, 0.6084, 0.8378], ["P", "2i", 0.0294, 0.5209, 0.8154], ["O", "2i", 0.1907, 0.3947, 0.0971], ["S", "2i", 0.3161, 0.8048, 0.6135], ["S", "2i", 0.407, 0.7516, 0.1667]], "relaxed_in": "r²SCAN+rVV10", "starting_structure": "a measured one from the Crystallography Open Database"}, "values": {"refractive_index_at_long_wavelengths": 1.95, "electronic_permittivity": 3.8, "refractive_index_at_589_nm": 2.0, "refractive_index_at_589_nm_by_polarisation": {"at 34° from c": 1.94, "at 12° from a": 1.99, "at 51° from b": 2.06}, "birefringence_at_long_wavelengths": 0.102, "birefringence_at_589_nm": 0.124, "abbe_number": 26, "onset_of_direct_absorption_at_1_per_μm_eV": 4.29, "onset_above_band_gap_eV": 0.12, "onset_of_direct_absorption_at_10_per_μm_eV": 4.62, "direct_absorption_at_589_nm_per_μm": 0, "efficiency_of_an_ideal_solar_cell_0.5_μm_thick_by_direct_absorption_percent": 0.0}, "ground_state": {"method": "r²SCAN+rVV10", "program": "dft", "energy_above_hull_meV_per_atom": 98, "magnetic_order": "none"}, "notes_on_the_results": {"notes": ["Every transition is moved up by 0.85 eV, which makes the least direct gap 4.26 eV, as in HSE06. The band gap in HSE06 is 4.17 eV, and without phonons nothing is absorbed between the two.", "The transition across r²SCAN+rVV10's least direct gap, at a point near k = (−0.17, 0.36, 0.02), is weak: its Kane energy 2|p|²/m is 0.18 eV, as a mean over polarisations. The first transition at that point whose mean Kane energy is 1 eV or more lies 1.90 eV higher.", "Some polarisation reaches 1 per μm at 4.26 eV, and at 4.62 eV all of them do, a spread of 0.36 eV. The first polarisation lies at 40° from c and the last at 34° from b, 88° apart.", "Up to 11 eV, the mean ε₂, smoothed by 0.1 eV, has peaks of 4.3 at 6.6 eV and 5.0 at 9.1 eV."]}, "run_times": {"this_property": ["HSE06 single point with band energies (34 atoms, 18 k-points, bands at 9 k-points): 21 s on 16 vCPUs (AMD EPYC).", "r²SCAN+rVV10 single point with independent-particle optics (34 atoms, 60 k-points, 151 bands, k·p interpolation between the k-points): 28 s on 16 vCPUs (AMD EPYC).", "r²SCAN+rVV10 single point with independent-particle optics (34 atoms, 60 k-points, 1 k-point for the optics, 50 empty bands): 20 s on 16 vCPUs (AMD EPYC).", "Together these used 18 vCPU-minutes."]}}